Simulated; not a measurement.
{"formula": "Fe3Pt7", "space_group": "C2/m", "property": "relaxed structure and formation energy", "method": {"name": "r²SCAN", "program": "our DFT code", "known_error": "On magnetic metals in our tests, it missed measured formation enthalpies by 0.08 eV per atom and volumes by 2% on average. Its competing phases and elements may have used any of our builds. Put on one zero, their energies agreed within 0.13 meV per atom in nine of ten, but about one magnetic run in fifty ended in another state."}, "notes": ["A learned potential took the relaxation's first steps, and DFT finished it. No distortion of lower symmetry was looked for, except any that an order of spins or orbitals brings, so the crystal may be unstable against one.", "The values with spin–orbit coupling rest on a further run, with no atom moved and the spins started along c. All the others leave it out. In our tests on six compounds, our DFT code and VASP differed by 0.01 eV per atom on average in the coupling's effect on the formation energy.", "The hull is built from a list of measured and predicted phases of these elements, in the same method. Most of those were relaxed by a learned potential and then loosely by DFT, which in a few left the potential's cell as it was.", "In our tests the cohesive energies of 22 transition metals missed by 0.4 eV per atom on average, and a compound carries its elements' errors in proportion.", "The states at the Fermi level are averaged over about 0.1 eV.", "A label such as Fe1 counts that element's sites, in the structure's order.", "The formation energy is relative to ferromagnetic bcc Fe and fcc Pt.", "Our list of phases has no other structure of this formula, so none was compared.", "r²SCAN puts the magnetic metals Cr, Fe and Co too low in energy beside many of their compounds, so one that has been made can seem unstable, most of all where that element is among its competing phases. In our tests, the formation energies of CoSb, Co₂P, Zr₂Co, HfCo₂, FeGe, FeSi and Cr₃Si lay about 0.1 to 0.2 eV per atom above measured ones, but those of Pt's alloys with Cr or Fe (CrPt₃, FePt, FePt₃ and Fe₃Pt) lay about as far below.", "r²SCAN can give a metal moments that are too large, or that the real one lacks, and can choose the wrong order."], "values": {"formation_energy_eV_per_atom": -0.267, "energy_above_hull_meV_per_atom": 39, "cohesive_energy_eV_per_atom": 5.64, "band_gap_eV": 0.0, "states_at_fermi_level_per_eV_per_atom": 0.54, "unenhanced_sommerfeld_coefficient_mJ_per_K2_per_mol_of_atoms": 1.28, "density_g_per_cm3": 17.46, "volume_Å3_per_atom": 14.58, "magnetic_order": "ferromagnetic", "kind_of_order_is_decided_in_this_method": true, "net_moment_μB_per_formula_unit": 12.29, "formation_energy_with_spin_orbit_eV_per_atom": -0.251, "band_gap_with_spin_orbit_eV": 0.0, "states_at_fermi_level_with_spin_orbit_per_eV_per_atom": 0.57, "dimensions_of_bonding": 3, "is_polar": false, "nearest_neighbours_Å": {"Fe–Pt": 2.59}, "neighbours": {"Fe1": "10 Pt at 2.65 to 2.75 Å and 2 Fe at 2.93 Å [cuboctahedron]", "Fe2": "11 Pt at 2.62 to 2.85 Å and 1 Fe at 2.80 Å [cuboctahedron]", "Fe3": "9 Pt at 2.59 to 2.72 Å and 3 Fe (1 at 2.80 and 2 at 2.93 Å) [cuboctahedron]", "Pt1": "3 Fe (2 at 2.65 and 1 at 2.72 Å) and 9 Pt at 2.73 to 2.88 Å [cuboctahedron]", "Pt2": "4 Fe (1 at 2.62, 1 at 2.68 and 2 at 2.69 Å) and 8 Pt at 2.75 to 2.81 Å [cuboctahedron]", "Pt3": "5 Fe at 2.59 to 2.85 Å and 7 Pt (6 at 2.71 to 2.83 and 1 at 3.20 Å)", "Pt4": "4 Fe at 2.62 to 2.85 Å and 8 Pt at 2.71 to 2.88 Å [cuboctahedron]", "Pt5": "5 Fe at 2.66 to 2.75 Å and 7 Pt at 2.73 to 2.79 Å [cuboctahedron]"}, "lowest_mixture_of_other_formulas": [{"formula": "FePt3", "space_group": "Pm-3m", "share_of_atoms": 0.8, "formation_energy_eV_per_atom": -0.297, "structure_is_from": "the Materials Project"}, {"formula": "FePt", "space_group": "P4/mmm", "share_of_atoms": 0.2, "formation_energy_eV_per_atom": -0.341, "structure_is_from": "the Materials Project"}], "energy_above_that_mixture_meV_per_atom": 39}, "structure": {"cell": {"a": 12.458, "b": 7.736, "c": 6.053, "beta": 91.43}, "sites": [["Fe", "4g", 0, 0.2325, 0], ["Fe", "4i", 0.2489, 0, 0.515], ["Fe", "4i", 0.3421, 0, 0.0996], ["Pt", "4i", 0.0528, 0, 0.3053], ["Pt", "4i", 0.1498, 0, 0.8908], ["Pt", "4i", 0.452, 0, 0.7426], ["Pt", "8j", 0.0999, 0.2685, 0.6054], ["Pt", "8j", 0.1997, 0.2471, 0.2029]], "relaxed_in": "r²SCAN", "before_relaxation": {"source": "a calculated one from the Alexandria database", "space_group": "C2/m", "cell": {"a": 12.448, "b": 7.797, "c": 6.114, "beta": 90.94}, "sites": [["Fe", "4g", 0, 0.2364, 0], ["Fe", "4i", 0.2486, 0, 0.5113], ["Fe", "4i", 0.3442, 0, 0.0999], ["Pt", "4i", 0.0523, 0, 0.303], ["Pt", "4i", 0.15, 0, 0.8919], ["Pt", "4i", 0.4515, 0, 0.7362], ["Pt", "8j", 0.1007, 0.2655, 0.6055], ["Pt", "8j", 0.1996, 0.2474, 0.2015]]}}, "notes_on_the_results": {"notes": ["The relaxed crystal is itself among the listed phases, one from Alexandria."]}, "run_times": {"relaxation_and_ground_state": ["The learned potential PET-OMat, first guess at the structure, which DFT may not use (20 atoms): 12 s on 4 vCPUs (AMD EPYC).", "Our DFT code, r²SCAN single point, 7 runs: from 14 s (20 atoms, 30 k-points, spin-polarised) to 2.2 min (40 atoms, 96 k-points, spin-polarised, light settings) on 4 vCPUs, summing to 9.3 min.", "Our DFT code, r²SCAN single point, 28 runs (spin-polarised): from 12 s (20 atoms, 160 k-points, light settings) to 2.1 min (40 atoms, 120 k-points, light settings) on 16 vCPUs, summing to 32 min.", "Our DFT code, r²SCAN single point, 7 runs (spin-polarised): from 3 s (40 atoms, 96 k-points, light settings) to 7 s (40 atoms, 160 k-points) on one H100 GPU, summing to 33 s.", "Our DFT code, r²SCAN relaxation, 2 runs (20 atoms, spin-polarised): 30 s (120 k-points, 5 steps) and 67 s (320 k-points, 4 steps) on 16 vCPUs (AMD EPYC).", "Our DFT code, r²SCAN relaxation (40 atoms, 72 k-points, spin-polarised, 6 steps): 7 s on one H100 GPU.", "Our DFT code, r²SCAN single point (20 atoms, 160 k-points, spin-polarised, light settings): 4.7 min on 4 vCPUs (Intel Xeon Platinum 8375C).", "Our DFT code, r²SCAN single point with band energies (20 atoms, 320 k-points, bands at 205 k-points, spin-polarised): 90 s on 16 vCPUs (AMD EPYC).", "Our DFT code, r²SCAN single point with density of states (20 atoms, 64 k-points, 512-point k-mesh for the density of states, spin-polarised): 92 s on 4 vCPUs (AMD EPYC 9R45).", "Our DFT code, r²SCAN+SOC single point with density of states (20 atoms, 64 k-points, 512-point k-mesh for the density of states): 50 s on one H100 GPU.", "Together these used 10 vCPU-hours and 90 s of an H100."]}}